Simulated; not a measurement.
{"material": "amorphous SiO₂/largely crystalline HfO₂ with an oxide layer of 75% Pa and 25% B", "family": "dipole layers between amorphous silica and largely crystalline hafnia", "design": {"dopant": "B", "codopant": "Pa", "share": 75}, "added_cations_1e14_per_cm2": {"B": 1.81, "Pa": 5.44}, "method": "Learned potentials made this structure. NEP89 quenched the two films, and PET-MAD relaxed them, and then, with every mass set to 25 u, melted the middle of the stack at 5000 K, held it at 3200 K for 4.5 ps, cooled it to 1400 K in 9 ps and then to 100 K, and relaxed it. r²SCAN at 500 eV (PAW, Γ point, dipole correction) then relaxed it for up to 12 steps, towards 0.12 eV/Å. Atoms tagged 0 stayed where the potentials put them, and those tagged 2 moved as one body. The undoped stacks' and crystalline oxides' values were calculated beforehand in the DFT code, with the same PAW files. A threshold shift is the vacuum step of a blank, which is the same stack with a layer of HfO₂, less this stack's.", "check_against_measurements": "This method missed its check: for six elements, differences between mean shifts were 0.32 V off, where 0.25 was allowed and predicting no change gives 0.44. That supports a large change's direction, and not its size. The other quantities are unchecked. No measured shift was compared for B. No measured shift was compared for Pa.", "limits": "There is no silicon channel, gate metal or fixed charge, and the layer was put at the interface by hand. The potentials have no explicit long-range electrostatics. PET-MAD's energies favour large dipoles more than r²SCAN's do, so it probably exaggerates differences between layers. The slab's free faces can set its gap. The melt's height is fixed by an assumed volume for each oxide, which the added thickness mostly repeats.", "note": "This is one small glass. Its step scatters from glass to glass by 0.6 to 1.2 V, depending on the layer, so only the mean of many is a prediction. A state's shares are as the DFT code divides it among the atoms, and another division would give other shares.", "zero_of_the_shifts": "The blank only adds HfO₂ to HfO₂, which should shift nothing, yet its vacuum step lies 0.26 ± 0.05 V from that of the stack with no layer, for an unknown cause. So the zero of these shifts is unsure by about that much, and those from the blank were mostly more negative than the measured ones. This layer's mean shift is negative from the blank and positive from the stack with no layer, so the calculation doesn't show which way it moves a threshold.", "threshold_shift_of_all_cells_V": {"mean": -0.244, "standard_error": 0.064, "cells": 126, "mean_from_the_stack_with_no_layer": 0.022}, "r2SCAN": {"vacuum_step_hafnia_less_silica_eV": -1.951, "slab_gap_eV": 2.79, "highest_filled_state_shares": {"O": 0.75, "Si": 0.01, "Hf": 0.0, "Pa": 0.24, "B": 0.0}, "lowest_empty_state_shares": {"O": 0.1, "Si": 0.0, "Hf": 0.0, "Pa": 0.89, "B": 0.0}, "threshold_shift_V": 0.256, "largest_force_left_eV_per_angstrom": 0.089, "dopants": {"B": {"effective_coordination_number": 2.99, "oxygen_bond_angstrom": 1.372, "share_of_its_oxygens_on_Si": 0.33, "share_of_its_oxygens_on_Hf": 0.67}, "Pa": {"effective_coordination_number": 4.85, "oxygen_bond_angstrom": 2.137, "share_of_its_oxygens_on_Si": 0.21, "share_of_its_oxygens_on_Hf": 0.54}}, "Si_O_Si_bridges": 43, "oxygens_on_one_Si": 11, "O_O_bonds": 0}, "structure_from_the_learned_potentials": {"cell_angstrom": [10.5, 10.5, 30.0], "elements": "O O O O O Si Si O O O O O O O Si O O Si O O O Si Si Si Si O O Si O O O Si O Si O O O O O O O Si O O O Si O Si O O Si Si O O Si O Si O O Si Si O O O Si O Si O O Si O Si O O O O Hf Hf O Hf Hf O O O O O O O O Hf O O Hf Hf O Hf O Hf Hf O O O Hf O Hf Hf O Hf O Hf O O O O Hf O Hf Hf O Hf O Hf O Hf O O O O O O O O O O O O O O O Hf Hf Hf O O O O O O O Pa B Pa O O O Pa O B O O O O Pa O O Pa O O O Pa", "tags": "00010000110000011110000101110100111110010010011010111110110100111001111021121221221111122221212221111121122211212212122211121112221211222121211211111111111111111111111111", "positions_angstrom": [[8.595, 2.858, 5.423], [7.49, 2.323, 7.734], [4.572, 2.184, 8.018], [5.057, 6.332, 11.925], [8.938, 7.068, 8.675], [7.246, 3.088, 6.324], [4.482, 1.883, 6.429], [7.182, 4.684, 6.607], [7.954, 3.096, 11.807], [4.428, 0.054, 9.89], [0.291, 10.341, 8.088], [3.583, 8.041, 5.972], [9.866, 8.601, 6.382], [5.073, 6.066, 6.536], [10.054, 2.414, 6.026], [10.175, 4.916, 11.776], [0.126, 2.644, 13.167], [4.81, 1.66, 9.598], [3.757, 2.437, 10.581], [5.875, 2.416, 5.745], [7.478, 7.368, 6.573], [3.532, 6.531, 6.576], [8.811, 2.454, 8.656], [6.276, 8.0, 17.339], [6.568, 6.095, 7.11], [9.028, 3.761, 9.566], [1.962, 9.508, 10.527], [3.941, 2.401, 12.201], [2.935, 6.519, 8.096], [3.574, 5.136, 10.039], [10.207, 0.818, 5.688], [3.209, 9.513, 6.559], [3.693, 3.824, 12.909], [0.625, 9.106, 11.35], [0.308, 7.559, 11.728], [2.886, 9.327, 13.854], [9.004, 1.148, 9.568], [2.65, 5.409, 5.762], [6.499, 6.269, 8.731], [6.286, 2.002, 10.187], [4.184, 0.282, 6.184], [2.167, 3.931, 6.303], [1.028, 5.796, 9.793], [8.343, 9.506, 8.2], [10.048, 2.59, 7.636], [7.687, 6.77, 9.755], [5.454, 1.948, 12.592], [9.527, 10.202, 9.098], [7.927, 5.643, 10.869], [0.786, 3.398, 5.599], [3.69, 6.382, 11.061], [2.009, 0.121, 13.44], [9.845, 9.437, 10.448], [3.815, 7.856, 10.347], [0.788, 6.047, 11.39], [2.064, 4.099, 7.937], [3.377, 9.315, 9.747], [5.404, 8.266, 16.028], [1.741, 9.798, 5.964], [8.783, 4.281, 11.076], [8.673, 8.107, 7.406], [3.147, 9.31, 8.161], [4.342, 6.924, 14.022], [5.645, 8.519, 12.751], [7.067, 9.022, 11.961], [3.262, 2.797, 5.898], [2.335, 5.307, 9.008], [7.315, 8.072, 10.673], [6.968, 0.05, 11.493], [6.894, 1.734, 11.799], [7.934, 9.054, 13.364], [0.245, 10.005, 6.498], [3.957, 2.718, 24.51], [5.011, 2.677, 20.858], [2.752, 3.537, 15.416], [1.515, 2.717, 24.57], [9.227, 0.736, 20.446], [2.664, 4.467, 24.145], [9.165, 7.966, 22.556], [1.6, 9.762, 18.587], [0.076, 6.216, 23.046], [9.205, 9.722, 24.506], [1.383, 0.772, 14.792], [9.608, 3.528, 18.547], [6.981, 6.545, 17.475], [3.153, 6.135, 16.191], [5.076, 6.338, 20.927], [9.205, 2.721, 24.509], [6.763, 2.719, 24.563], [2.664, 0.966, 24.144], [6.444, 0.969, 22.745], [9.495, 6.005, 18.611], [7.91, 4.468, 24.137], [3.375, 4.546, 20.452], [1.515, 9.715, 24.569], [0.078, 2.718, 23.04], [9.167, 0.975, 22.552], [0.93, 2.598, 18.973], [3.625, 1.086, 20.455], [8.088, 9.445, 20.258], [0.319, 5.369, 16.374], [7.098, 9.386, 17.495], [2.664, 7.965, 24.146], [2.389, 2.74, 20.645], [3.887, 4.902, 14.548], [5.326, 6.219, 23.036], [6.44, 4.469, 22.746], [7.911, 7.968, 24.138], [5.139, 9.699, 20.896], [5.974, 2.756, 19.003], [3.917, 0.969, 22.558], [2.624, 9.733, 20.323], [6.764, 6.219, 24.562], [3.957, 9.721, 24.516], [9.49, 7.873, 20.385], [3.916, 7.973, 22.559], [3.791, 7.974, 20.332], [7.914, 0.969, 24.136], [1.192, 0.968, 22.754], [0.08, 9.716, 23.039], [2.916, 8.03, 18.39], [9.199, 4.647, 20.326], [5.52, 7.987, 18.874], [5.326, 2.718, 23.037], [1.901, 4.446, 18.81], [10.449, 6.149, 20.975], [10.132, 2.715, 20.827], [1.19, 4.469, 22.759], [1.517, 6.216, 24.577], [3.96, 6.219, 24.513], [10.415, 9.664, 21.025], [6.765, 9.719, 24.564], [5.093, 0.615, 15.297], [5.007, 0.918, 18.94], [9.162, 4.474, 22.554], [3.913, 4.472, 22.556], [9.205, 6.218, 24.518], [7.478, 1.351, 19.509], [1.192, 7.963, 22.757], [6.447, 10.038, 19.339], [5.326, 9.719, 23.04], [6.365, 5.947, 19.446], [2.59, 6.382, 20.375], [6.442, 7.97, 22.747], [7.906, 6.541, 20.507], [0.941, 2.336, 16.922], [2.333, 6.152, 12.01], [2.932, 1.238, 12.755], [0.679, 10.094, 12.639], [3.194, 8.246, 15.682], [5.054, 7.292, 12.921], [9.723, 1.81, 14.514], [5.552, 4.306, 15.382], [8.586, 0.608, 15.73], [8.801, 3.698, 15.278], [1.415, 6.37, 17.846], [0.03, 0.677, 18.951], [5.737, 3.582, 16.504], [7.288, 4.162, 19.868], [2.706, 10.106, 16.849], [4.837, 2.743, 17.116], [0.282, 8.25, 18.852], [8.887, 4.813, 16.901], [2.505, 1.273, 18.664], [1.223, 7.936, 16.327], [2.843, 1.724, 16.278], [4.821, 4.575, 19.045], [7.686, 1.341, 13.442], [6.889, 3.664, 17.283], [6.771, 10.335, 14.722]]}, "structure_after_r2SCAN": {"cell_angstrom": [10.5, 10.5, 30.0], "elements": "O O O O O Si Si O O O O O O O Si O O Si O O O Si Si Si Si O O Si O O O Si O Si O O O O O O O Si O O O Si O Si O O Si Si O O Si O Si O O Si Si O O O Si O Si O O Si O Si O O O O Hf Hf O Hf Hf O O O O O O O O Hf O O Hf Hf O Hf O Hf Hf O O O Hf O Hf Hf O Hf O Hf O O O O Hf O Hf Hf O Hf O Hf O Hf O O O O O O O O O O O O O O O Hf Hf Hf O O O O O O O Pa B Pa O O O Pa O B O O O O Pa O O Pa O O O Pa", "tags": "00010000110000011110000101110100111110010010011010111110110100111001111021121221221111122221212221111121122211212212122211121112221211222121211211111111111111111111111111", "positions_angstrom": [[8.595, 2.858, 5.423], [7.49, 2.323, 7.734], [4.572, 2.184, 8.018], [5.089, 6.326, 11.88], [8.938, 7.068, 8.675], [7.246, 3.088, 6.324], [4.482, 1.883, 6.429], [7.182, 4.684, 6.607], [8.007, 3.056, 11.848], [4.431, 0.074, 9.89], [0.291, 10.341, 8.088], [3.583, 8.041, 5.972], [9.866, 8.601, 6.382], [5.073, 6.066, 6.536], [10.054, 2.414, 6.026], [10.192, 4.925, 11.799], [0.214, 2.32, 12.593], [4.816, 1.674, 9.589], [3.779, 2.473, 10.578], [5.875, 2.416, 5.745], [7.478, 7.368, 6.573], [3.532, 6.531, 6.576], [8.811, 2.454, 8.656], [6.731, 7.821, 17.32], [6.568, 6.095, 7.11], [9.032, 3.75, 9.58], [1.983, 9.5, 10.538], [3.977, 2.417, 12.191], [2.935, 6.519, 8.096], [3.581, 5.142, 10.031], [10.207, 0.818, 5.688], [3.209, 9.513, 6.559], [3.718, 3.828, 12.942], [0.655, 9.109, 11.362], [0.309, 7.565, 11.718], [2.975, 9.252, 13.938], [8.993, 1.145, 9.564], [2.65, 5.409, 5.762], [6.499, 6.269, 8.731], [6.295, 2.012, 10.184], [4.184, 0.282, 6.184], [2.167, 3.931, 6.303], [1.022, 5.793, 9.791], [8.343, 9.506, 8.2], [10.048, 2.59, 7.636], [7.697, 6.744, 9.745], [5.503, 2.045, 12.595], [9.527, 10.202, 9.098], [7.942, 5.622, 10.871], [0.786, 3.398, 5.599], [3.709, 6.399, 11.033], [2.165, 0.074, 13.464], [9.871, 9.494, 10.486], [3.859, 7.877, 10.339], [0.805, 6.055, 11.385], [2.064, 4.099, 7.937], [3.393, 9.329, 9.739], [5.814, 8.082, 16.032], [1.741, 9.798, 5.964], [8.811, 4.263, 11.09], [8.673, 8.107, 7.406], [3.147, 9.31, 8.161], [4.526, 6.869, 14.031], [5.718, 8.5, 12.737], [7.104, 9.02, 11.902], [3.262, 2.797, 5.898], [2.335, 5.307, 9.008], [7.333, 8.062, 10.632], [6.973, 0.046, 11.448], [6.892, 1.719, 11.785], [8.046, 9.002, 13.252], [0.245, 10.005, 6.498], [4.492, 2.581, 24.512], [5.582, 2.532, 20.834], [3.263, 3.394, 15.509], [2.05, 2.58, 24.572], [9.723, 0.617, 20.446], [3.199, 4.33, 24.147], [9.7, 7.829, 22.558], [2.063, 9.635, 18.675], [0.611, 6.079, 23.048], [9.74, 9.585, 24.508], [1.579, 0.875, 14.748], [10.127, 3.317, 18.584], [7.493, 6.4, 17.468], [3.553, 6.048, 16.245], [5.608, 6.184, 20.916], [9.74, 2.584, 24.51], [7.298, 2.582, 24.565], [3.198, 0.829, 24.146], [6.979, 0.832, 22.747], [10.106, 5.761, 18.555], [8.445, 4.331, 24.139], [3.922, 4.411, 20.457], [2.05, 9.578, 24.571], [0.613, 2.581, 23.042], [9.702, 0.838, 22.554], [1.497, 2.457, 19.065], [4.194, 0.928, 20.461], [8.605, 9.311, 20.231], [0.852, 5.153, 16.418], [7.537, 9.232, 17.428], [3.199, 7.828, 24.148], [2.967, 2.584, 20.697], [4.229, 4.801, 14.599], [5.861, 6.082, 23.038], [6.975, 4.332, 22.748], [8.446, 7.831, 24.14], [5.695, 9.568, 20.883], [6.503, 2.608, 18.943], [4.452, 0.832, 22.56], [3.164, 9.582, 20.382], [7.299, 6.082, 24.564], [4.492, 9.584, 24.518], [9.985, 7.755, 20.434], [4.45, 7.836, 22.561], [4.312, 7.844, 20.311], [8.448, 0.832, 24.138], [1.727, 0.831, 22.756], [0.614, 9.579, 23.041], [3.393, 7.942, 18.371], [9.726, 4.51, 20.31], [6.004, 7.837, 18.855], [5.861, 2.581, 23.039], [2.399, 4.322, 18.931], [10.968, 6.022, 20.971], [10.667, 2.574, 20.859], [1.725, 4.332, 22.761], [2.052, 6.079, 24.578], [4.495, 6.082, 24.514], [10.936, 9.547, 21.02], [7.3, 9.582, 24.566], [5.201, 0.301, 15.302], [5.54, 0.768, 18.907], [9.696, 4.338, 22.555], [4.448, 4.336, 22.558], [9.74, 6.081, 24.519], [8.0, 1.195, 19.464], [1.727, 7.826, 22.759], [6.966, 9.892, 19.301], [5.861, 9.582, 23.042], [6.881, 5.795, 19.418], [3.125, 6.264, 20.358], [6.977, 7.833, 22.749], [8.447, 6.382, 20.455], [1.563, 2.293, 17.063], [2.355, 6.189, 11.981], [3.091, 1.132, 12.695], [0.779, 10.043, 12.709], [3.528, 8.15, 15.7], [5.146, 7.269, 12.877], [9.862, 1.562, 14.015], [5.953, 4.206, 15.349], [8.863, 0.369, 15.469], [9.454, 3.386, 15.227], [1.847, 6.228, 17.939], [0.525, 0.556, 18.964], [6.206, 3.45, 16.442], [7.829, 4.023, 19.786], [2.864, 9.974, 16.816], [5.363, 2.554, 17.056], [0.777, 8.076, 18.896], [9.476, 4.489, 16.872], [3.045, 1.085, 18.718], [1.636, 7.71, 16.37], [3.274, 1.554, 16.292], [5.343, 4.416, 19.019], [7.654, 1.228, 13.448], [7.392, 3.536, 17.182], [7.025, 10.138, 14.817]]}, "run_times": ["melt and quench of 2 cells with the learned potential PET-MAD, 64 runs (170 atoms): 2,174 to 5,826 s each on 4 vCPUs (AMD EPYC, Intel Xeon).", "r²SCAN relaxation, 128 runs (170 atoms): 224 to 2,794 s each on 16 vCPUs (AMD EPYC, Intel Xeon).", "HSE06 single point, 4 runs (170 atoms): 547 to 1,471 s each on 16 vCPUs (AMD EPYC, Intel Xeon)."]}